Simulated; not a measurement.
{"formula": "NaSmTe2", "space_group": "R-3m", "property": "lattice thermal conductivity", "of": {"temperature_K": 600}, "method": {"name": "the phonons' Boltzmann equation with three-phonon, four-phonon and isotope scattering, and wave-like tunnelling between branches, on forces from r²SCAN+rVV10", "program": "Our DFT code, phono3py 4.13 and FourPhonon 1.3, with our own scripts for the force constants", "known_error": "In our tests near 300 K, some in PBEsol, crystals that were too anharmonic for this method or had imaginary modes came out at 0.3 to 4 times the measured value."}, "notes": ["The crystal is taken as perfectly ordered, and any mixing of its elements on one kind of site, as in a solid solution, would usually lower the conductivity, and greatly if their masses differ widely.", "Wavevectors q are in the reciprocal axes of the conventional cell.", "Our tests of these vibrations against measurement had no crystal with a partly filled 4f shell in the core.", "The values leave out spin–orbit coupling.", "The remaining notes are on the crystal's structure and ground state.", "Sm is calculated as trivalent, with its 4f electrons held in the core, so their moment and levels are left out. Its PAW file is pslibrary's, regenerated with an added f projector that was set by agreement with VASP.", "Sm's empty 4f level may really lie below the conduction band, and narrow the gap.", "The gap in r²SCAN+rVV10 is typically 20 to 30% too narrow, by our tests.", "With spin–orbit coupling a gap in r²SCAN+rVV10 is usually too narrow, so it needn't be nearer the real one than the gap without.", "The ground state's values with spin–orbit coupling are our DFT code's without it, plus the changes that VASP finds in r²SCAN, since our DFT code can't add it with our PAW files that hold 4f electrons in the core."], "caution": "Some of these results are doubtful; see the notes after them.", "values": {"conductivity_W_per_m_K": null}, "structure": {"cell": {"a": 4.469, "c": 22.27}, "sites": [["Na", "3a", 0, 0, 0], ["Sm", "3b", 0, 0, 0.5], ["Te", "6c", 0, 0, 0.2467]], "relaxed_in": "r²SCAN+rVV10", "starting_structure": "a calculated one from the Materials Project"}, "ground_state": {"method": "r²SCAN+rVV10", "program": "our DFT code", "energy_above_hull_meV_per_atom": 0, "magnetic_order_without_4f_moments": "none"}, "notes_on_the_results": {"notes": ["The conductivity isn't settled, since in displacements as large as thermal motion's at 600 K the cubic forces are 32.5% of the harmonic ones, and we trust force constants of the lattice at rest only up to 30%. Its phonons' widths are on average 7.5% of their frequencies. The fitted force constants give no imaginary phonon.", "The solution itself came to 1.07 W/(m K), as a mean over directions. That and the figures below may be far off, and count as no values. In our tests, crystals that were too anharmonic mostly came out at 0.4 to 0.9 times their measured conductivities, but CuI at 4 times. The force constants were fitted to the forces in 108 randomly displaced supercells, with Born charges found by perturbation theory in our DFT code with r²SCAN.", "By direction, the solution came to 1.28 W/(m K) in the plane of a and b, and 0.63 along c.", "The heat capacity is 1.28 MJ/(m³ K). In displacements as large as classical thermal motion's, the cubic forces are 33% of the harmonic ones. The strongest bonds set that figure, which says little of a loosely held atom. Over all the modes, most of which carry little heat, the phonons' widths are on average 7.5% of their frequencies, and would be 2.7% without four-phonon scattering. Four-phonon collisions make 22% of the scattering of those that carry the heat.", "Half of the heat is carried by phonons below 47 cm⁻¹, and nine tenths below 101, in a spectrum that reaches 184. Half is carried by free paths of over 7.9 nm, in modes that hold 4.2% of the heat capacity. Half is carried by phonons that are faster than 1.4 km/s, and half by those that live longer than 5.2 ps. These medians follow whichever modes still carry the heat, so more scattering can raise them. Those figures are of the mean over directions. In the worst one, half of the heat is carried by modes that hold 1.1% of the heat capacity, and the carriers' velocities have a median component that way of 0.86 km/s, and their lifetimes a median of 5.8 ps. In the best, those are 2.7%, 1.2 km/s and 5.2 ps.", "By frequency, in steps of 20 cm⁻¹ from zero, the shares of the heat are 14, 25, 31, 13, 6 and 6%, with 4% above 120. By branch, counted from the lowest at each wavevector, the first 6 carry 21, 30, 32, 3, 3 and 2%, and the other 6 together 8%.", "These are the 8 modes with the largest shares of the heat on this mesh of 3,249 wavevectors, each with its number of equivalent wavevectors, its frequency, speed and lifetime, and their joint share: branch 3 at q = (1/19, 0, 0), ×6, 16 cm⁻¹, 3.6 km/s, 19 ps, 2.5%; branch 2 at q = (1/19, 0, 1/3), ×6, 12 cm⁻¹, 1.8 km/s, 66 ps, 2.0%; branch 3 at q = (0, 0, 1/3), ×2, 14 cm⁻¹, 2.8 km/s, 39 ps, 1.4%; branch 1 at q = (0, 1/19, 1/3), ×6, 12 cm⁻¹, 1.8 km/s, 38 ps, 1.3%; branch 1 at q = (1/19, 1/19, 2/3), ×12, 21 cm⁻¹, 1.5 km/s, 34 ps, 1.1%; branch 3 at q = (1/19, 1/19, 0), ×6, 28 cm⁻¹, 3.4 km/s, 12 ps, 1.1%; branch 2 at q = (2/19, 0, 1/3), ×6, 19 cm⁻¹, 1.7 km/s, 48 ps, 1.1%; branch 3 at q = (0, 1/19, 1/3), ×6, 21 cm⁻¹, 2.9 km/s, 12 ps, 1.0%. The modes nearest Γ also stand for the longer waves that the mesh misses, so their shares, and those of the lowest frequencies, depend on the mesh. The four-phonon rates are sampled at random, so the lifetime and share of a mode that is scattered mostly that way can be far off.", "It would be 33% higher without four-phonon scattering, 1% higher with one isotope of each element, and 1% higher by relaxation times. Tunnelling between modes gives 10% of it, or 0.11 W/(m K), which is left out of the shares of the heat above. Our own correction for the longest sound waves, which phono3py's mesh samples poorly, gives 5% of the conductivity. In grains of 100 nm, whose walls scatter every phonon, it is 0.94 W/(m K), or 88% as much. That includes 0.11 W/(m K) of tunnelling, which was calculated again with the walls' scattering added to the modes' widths. Of the heat in those grains, tunnelling aside, half is carried below 50 cm⁻¹ and nine tenths below 104, and the lowest three branches carry 81%. With tunnelling, the conductivity within such a grain is 1.15 W/(m K) along a, 1.15 along b and 0.53 along c. Tunnelling isn't calculated again for the mean values without four-phonon scattering and with one isotope of each element, but is held at 0.11 W/(m K).", "By the fitted force constants, the lowest optical mode at Γ is 95 cm⁻¹, moving the atoms mostly perpendicular to c, with 100% of its kinetic energy on Te; and the lowest mode of the waves that double the cell, at q = (0, 0, 3/2), is 30 cm⁻¹, moving the atoms mostly perpendicular to c, with 55% of its kinetic energy on Te and 45% on Sm. Under 40 cm⁻¹ the fit can be off by tens of cm⁻¹, and can hide a weak instability. A mode can be low because its atoms are heavy, so these shares needn't show which atom is held most loosely.", "At 600 K its phonons are strongly damped. Heat then also shifts their frequencies, which is left out, and can change the value by a third or more. The 4f levels of Sm, which scatter phonons and hold heat in a real crystal, are left out.", "A separate calculation of its harmonic spectrum, by frozen waves, found no imaginary mode at its own wavevectors.", "The remaining notes are on the crystal's structure and ground state.", "The ground state's band edges weren't searched for again with spin–orbit coupling, so its gap with that may be too wide."]}, "run_times": {"this_property": ["Drawing of randomly displaced supercells: 1 s on 4 vCPUs (AMD EPYC).", "Our DFT code, r²SCAN+rVV10 single point, 80 runs: from 10 s (24 atoms, 12 k-points) to 22 s (32 atoms, 18 k-points) on 16 vCPUs (AMD EPYC), summing to 17 min.", "Our DFT code, r²SCAN+rVV10 single point, 32 runs: from 11 s (16 atoms, 2×2×2 k-mesh) to 26 s (20 atoms, 12 k-points) on 4 vCPUs (AMD EPYC), summing to 11 min.", "Our DFT code, r²SCAN DFPT permittivity and Born charges with their ground state (4 atoms, 108 k-points, 864-point k-mesh for the field's response in a reduced basis, 1,176-point k-mesh for the sum of the electric susceptibility): 4.5 min on 4 vCPUs (AMD EPYC).", "phono3py and FourPhonon, phonon Boltzmann transport with three-phonon scattering and randomly sampled four-phonon processes, after a fit of force constants to given forces (4 atoms, 3,249 three-phonon q-points): 2.1 min on 16 vCPUs (Intel Xeon).", "Together these used 6.2 vCPU-hours."]}}